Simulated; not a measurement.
{"formula": "Sr3Ga2P4", "space_group": "C2/c", "property": "point defect", "of": {"defect": "Si on Ga's site"}, "method": {"name": "DD-RSH-CAM supercell at one k-point, with the atoms held where r²SCAN left them after a search in PBEsol, and corrected for its size", "program": "VASP 6.6.1, with our DFT code for the band gap and the permittivities, and pydefect 0.10.1 for the correction", "known_error": "Seventeen donors' levels were 0.19 eV from measured ones on average, but the six deeper than 0.1 eV were 0.4 off and the worst 1.7."}, "notes": ["Charges from +1 to −1 were calculated, in a supercell of 54 atoms whose images lie 10.2 Å apart. There, at one mean-value k-point, away from Γ, VASP relaxed eleven defect structures with PBEsol, and then, with r²SCAN, the best at each charge that the defect held. A relaxation stops, often at its first step in the second functional, once it is predicted to gain under 4 meV more in the first or 8 meV in the second, and that gain is counted. One that runs out of steps may have up to 50 meV left. The size correction (after Kumagai and Oba) uses a static permittivity of 14.8 to 18.5 by axis.", "Only the nearest neighbours are listed, so longer bonds may be left out.", "The remaining notes are on the crystal's structure and ground state.", "The gap in r²SCAN is typically 20 to 30% too narrow, by our tests."], "caution": "Some of these results are doubtful; see the notes after them.", "values": {"host_band_gap_eV": 1.94, "stable_charges": [1, 0, -1], "transition_levels": [{"charges": "+1/0", "above_valence_band_eV": 1.65, "below_conduction_band_eV": 0.29}, {"charges": "0/-1", "above_valence_band_eV": 1.72, "below_conduction_band_eV": 0.22}]}, "structure": {"cell": {"a": 13.201, "b": 10.219, "c": 6.661, "beta": 90.41}, "sites": [["Sr", "4e", 0, 0.1003, 0.25], ["Sr", "8f", 0.1235, 0.3712, 0.5393], ["Ga", "8f", 0.2037, 0.1205, 0.9174], ["P", "8f", 0.1194, 0.3231, 0.0224], ["P", "8f", 0.1581, 0.0817, 0.5757]], "relaxed_in": "r²SCAN", "starting_structure": "a calculated one from the Materials Project"}, "ground_state": {"method": "r²SCAN", "program": "our DFT code", "energy_above_hull_meV_per_atom": 0, "magnetic_order": "none"}, "notes_on_the_results": {"notes": ["VASP then ran DD-RSH-CAM on three of the defect's structures and on the perfect cell, with the atoms held. Those are the states that were stable in r²SCAN or might become so, and the hybrid hasn't tested any other charge. The valence-band top is the perfect cell's highest level, moved by r²SCAN's step from its k-point to the true top, and the gap of 1.9 eV is DD-RSH-CAM's by our DFT code. DD-RSH-CAM's share of exact exchange falls from 100% at short range to 12% at long range, which is the inverse of the crystal's electronic permittivity, and is half way between at 0.4 Å.", "As the Fermi level rises through the gap, the defect's charge goes from +1 to 0, then −1. (+1/0) lies 1.65 eV above the valence-band top and 0.29 eV below the conduction-band bottom. (0/−1) lies 1.72 eV above the valence-band top and 0.22 eV below the conduction-band bottom.", "Counting from the valence-band top, the study from r²SCAN's energies, in HSE06's gap of 1.8 eV, has (+1/0) at 1.55 eV; (0/−1) at 1.59 eV. That puts (+1/0) 0.22 eV and (0/−1) 0.19 eV below HSE06's conduction-band bottom.", "At a charge of +1, it has 4 P at 2.26 to 2.30 Å, where Ga had 4 P at 2.38 to 2.45 Å. At a charge of 0, with one unpaired electron and 45% of the atoms' spin on one Si, one Ga and one Sr, it has 4 P at 2.28 to 2.37 Å, where Ga had 4 P at 2.38 to 2.45 Å. At a charge of −1, it has 3 P at 2.27 to 2.30 Å, where Ga had 4 P at 2.38 to 2.45 Å (of which 1 P is now 3.15 Å away).", "The charge 0 is stable by only 0.04 eV, which is within this method's error, so it may not be stable at all.", "The remaining notes are on the crystal's structure and ground state.", "Learned potentials relaxed some other structures of this formula and put them higher, and DFT didn't calculate them, so one may still be lower."]}, "run_times": {"this_property": ["Our DFT code, r²SCAN DFPT permittivity and Born charges with their ground state (18 atoms, 32 k-points, further k-points of its own for the field's response): 2.0 min on 16 vCPUs (AMD EPYC).", "Our DFT code, RPA@r²SCAN dielectric matrix at one q-point with its ground state (18 atoms, 2 k-points, 1,874 empty bands, 150 eV screening cutoff): 79 s on 16 vCPUs (AMD EPYC).", "Our DFT code, DD-RSH-CAM single point (18 atoms, 36 k-points): 64 s on 32 vCPUs (AMD EPYC).", "Our DFT code, DD-RSH-CAM's screened stand-in single point with band energies (18 atoms, 36 k-points, bands at 4 k-points): 3.6 min on 32 vCPUs (AMD EPYC).", "Our DFT code, r²SCAN single point (18 atoms, 24 k-points): 11 s on 4 vCPUs (AMD EPYC).", "Our DFT code, HSE06 single point with band energies (18 atoms, 36 k-points, bands at 4 k-points): 2.8 min on 32 vCPUs (AMD EPYC).", "Our DFT code, r²SCAN single point with band energies (18 atoms, 50 k-points, bands at 4 k-points): 15 s on 4 vCPUs (AMD EPYC).", "Our DFT code, r²SCAN DFPT Γ-point phonons, permittivity and Born charges with their ground state (18 atoms, 32 k-points, further k-points of its own for the field's response): 2.4 min on 16 vCPUs (AMD EPYC).", "pydefect, finite-size charge corrections, 12 runs: 2 to 3 s each on 4 vCPUs (AMD EPYC), summing to 35 s.", "Its runs, timed or not, include those on the perfect crystal, and the semilocal search for the defect's structures."]}}